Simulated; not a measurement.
{"material": "amorphous SiO₂/largely crystalline HfO₂ with an oxide layer of 50% Al and 50% W", "family": "dipole layers between amorphous silica and largely crystalline hafnia", "design": {"dopant": "Al", "codopant": "W", "share": 50}, "added_cations_1e14_per_cm2": {"Al": 3.63, "W": 3.63}, "method": "Learned potentials made this structure. NEP89 quenched the two films, and PET-MAD relaxed them, and then, with every mass set to 25 u, melted the middle of the stack at 5000 K, held it at 3200 K for 4.5 ps, cooled it to 1400 K in 9 ps and then to 100 K, and relaxed it. r²SCAN at 500 eV (PAW, Γ point, dipole correction) then relaxed it for up to 12 steps, towards 0.12 eV/Å. Atoms tagged 0 stayed where the potentials put them, and those tagged 2 moved as one body. The undoped stacks' and crystalline oxides' values were calculated beforehand in the DFT code, with the same PAW files. A threshold shift is the vacuum step of a blank, which is the same stack with a layer of HfO₂, less this stack's.", "check_against_measurements": "This method missed its check: for six elements, differences between mean shifts were 0.32 V off, where 0.25 was allowed and predicting no change gives 0.44. That supports a large change's direction, and not its size. The other quantities are unchecked. Measured with Al alone, in other stacks: +40 mV for each 10¹⁴/cm² (Suarez-Segovia et al., IEEE Electron Device Letters), and +0.12 V for 0.56 nm of its oxide (Zheng et al., IEEE Transactions on Electron Devices, 2022). No measured shift was compared for W.", "limits": "There is no silicon channel, gate metal or fixed charge, and the layer was put at the interface by hand. The potentials have no explicit long-range electrostatics. PET-MAD's energies favour large dipoles more than r²SCAN's do, so it probably exaggerates differences between layers. The slab's free faces can set its gap. The melt's height is fixed by an assumed volume for each oxide, which the added thickness mostly repeats.", "note": "This is one small glass. Its step scatters from glass to glass by 0.6 to 1.2 V, depending on the layer, so only the mean of many is a prediction. A state's shares are as the DFT code divides it among the atoms, and another division would give other shares.", "zero_of_the_shifts": "The blank only adds HfO₂ to HfO₂, which should shift nothing, yet its vacuum step lies 0.26 ± 0.05 V from that of the stack with no layer, for an unknown cause. So the zero of these shifts is unsure by about that much, and those from the blank were mostly more negative than the measured ones.", "threshold_shift_of_all_cells_V": {"mean": 0.095, "standard_error": 0.073, "cells": 124, "mean_from_the_stack_with_no_layer": 0.362}, "r2SCAN": {"vacuum_step_hafnia_less_silica_eV": -2.772, "slab_gap_eV": 3.362, "highest_filled_state_shares": {"O": 0.96, "Si": 0.04, "Hf": 0.0, "Al": 0.0, "W": 0.0}, "lowest_empty_state_shares": {"O": 0.4, "Si": 0.0, "Hf": 0.04, "Al": 0.01, "W": 0.54}, "threshold_shift_V": 1.132, "largest_force_left_eV_per_angstrom": 0.071, "dopants": {"Al": {"effective_coordination_number": 4.18, "oxygen_bond_angstrom": 1.792, "share_of_its_oxygens_on_Si": 0.2, "share_of_its_oxygens_on_Hf": 0.4}, "W": {"effective_coordination_number": 4.11, "oxygen_bond_angstrom": 1.817, "share_of_its_oxygens_on_Si": 0.11, "share_of_its_oxygens_on_Hf": 0.39}}, "Si_O_Si_bridges": 45, "oxygens_on_one_Si": 6, "O_O_bonds": 0}, "HSE06_on_that_structure": {"vacuum_step_hafnia_less_silica_eV": -2.992, "slab_gap_eV": 4.509}, "structure_from_the_learned_potentials": {"cell_angstrom": [10.5, 10.5, 29.0], "elements": "O O Si O Si O Si O O O O Si O Si O O Si O O O O O O Si O O O O Si O O O Si Si Si O O Si O O Si O Si O O Si Si O O Si O Si Si O Si Si O O O O O O O O O O O Si O O Si Si O O Hf Hf O O O Hf Hf O O O O Hf Hf O Hf O Hf Hf O O O O O O O Hf Hf O O O O O O O O O Hf Hf O O O Hf Hf O O Hf O Hf O O O O Hf O Hf Hf O Hf Hf O O O O O Hf O Hf O O O O O O O Al O O O O Al W O O Al O Al W O O O O O W O W O", "tags": "00001100111011010101000000110000100001011011001110101111010001100100101011122122111212212221211121221111211112211212122221222111222112221212122111111111111111111111111111", "positions_angstrom": [[2.664, 7.051, 7.266], [5.564, 3.476, 7.738], [6.219, 0.589, 6.768], [2.446, 10.055, 8.678], [4.983, 4.29, 11.585], [6.633, 9.69, 9.501], [6.163, 3.412, 6.237], [1.375, 8.033, 5.233], [8.352, 9.038, 11.296], [7.119, 7.041, 9.989], [0.316, 7.441, 11.863], [8.824, 4.387, 7.055], [4.934, 5.884, 11.592], [6.431, 2.006, 12.206], [7.292, 1.156, 7.88], [1.568, 3.482, 12.519], [5.41, 6.345, 5.744], [4.099, 7.199, 9.565], [6.736, 7.254, 5.434], [0.206, 9.665, 10.005], [0.376, 8.959, 7.485], [8.032, 5.595, 7.735], [9.531, 3.603, 8.295], [0.558, 3.048, 8.318], [3.46, 4.846, 8.316], [6.916, 9.828, 6.033], [6.398, 3.629, 11.983], [6.309, 1.442, 10.651], [0.179, 8.973, 5.887], [4.008, 6.889, 5.05], [3.392, 2.081, 8.338], [5.607, 4.732, 5.42], [0.624, 3.681, 11.187], [7.649, 8.38, 6.225], [3.836, 6.4, 8.193], [9.908, 4.815, 5.915], [5.872, 1.86, 5.771], [9.477, 10.163, 10.885], [5.21, 6.528, 7.342], [1.477, 7.569, 9.497], [9.447, 1.802, 12.753], [7.77, 8.082, 7.836], [4.4, 7.359, 11.169], [9.585, 6.792, 9.449], [9.162, 8.438, 5.588], [3.307, 0.58, 7.715], [8.142, 6.829, 8.763], [10.095, 0.423, 12.177], [0.706, 5.205, 10.69], [0.934, 4.253, 5.809], [2.168, 5.936, 13.497], [4.21, 3.451, 8.601], [7.196, 0.711, 9.482], [1.376, 4.184, 15.305], [1.18, 9.053, 8.884], [6.942, 8.548, 10.61], [0.987, 2.714, 5.188], [4.488, 3.589, 10.207], [1.383, 4.032, 7.339], [1.86, 5.415, 5.176], [4.829, 0.07, 7.464], [1.054, 2.861, 9.846], [8.731, 0.785, 9.977], [2.594, 0.757, 6.26], [7.766, 3.491, 6.256], [7.864, 1.593, 12.81], [0.278, 0.039, 5.38], [2.464, 6.873, 5.646], [5.621, 8.391, 11.511], [0.528, 1.597, 7.569], [0.377, 6.778, 10.414], [1.073, 1.298, 6.039], [6.479, 9.169, 17.727], [8.945, 8.692, 15.14], [7.974, 5.493, 19.86], [2.517, 8.678, 23.53], [1.047, 8.681, 22.136], [3.432, 8.326, 15.605], [9.018, 8.689, 21.929], [2.519, 1.676, 23.529], [4.347, 5.295, 19.654], [4.996, 7.145, 20.332], [2.628, 6.533, 19.489], [1.372, 10.429, 23.95], [7.802, 0.546, 16.281], [2.518, 5.174, 23.527], [10.435, 3.427, 22.414], [0.502, 10.275, 16.338], [7.772, 5.18, 23.514], [3.816, 6.927, 23.9], [5.181, 6.928, 22.424], [2.467, 3.371, 16.865], [3.815, 10.427, 23.905], [2.947, 1.927, 18.303], [9.13, 8.77, 17.638], [3.963, 4.4, 17.864], [9.018, 1.678, 21.932], [3.201, 2.583, 15.058], [1.05, 5.177, 22.131], [5.179, 10.428, 22.426], [0.805, 6.499, 18.59], [1.039, 8.456, 14.255], [2.572, 0.19, 20.043], [10.29, 10.497, 20.356], [3.764, 8.682, 21.944], [4.756, 3.401, 20.354], [8.412, 3.473, 19.791], [6.265, 8.657, 15.414], [9.978, 1.943, 14.274], [6.294, 8.68, 22.13], [5.182, 3.427, 22.423], [9.888, 3.57, 18.293], [0.505, 2.846, 19.938], [6.296, 1.676, 22.137], [6.257, 5.202, 18.907], [10.437, 6.929, 22.412], [2.895, 8.668, 19.857], [9.069, 6.932, 23.882], [6.626, 10.426, 23.948], [7.771, 8.68, 23.515], [9.022, 5.18, 21.929], [9.653, 1.397, 16.097], [1.371, 3.428, 23.95], [9.067, 10.431, 23.892], [3.768, 1.675, 21.943], [1.088, 8.61, 18.983], [6.137, 8.743, 19.571], [4.034, 5.02, 15.242], [7.773, 1.677, 23.52], [10.433, 10.431, 22.417], [3.816, 3.424, 23.899], [1.029, 1.16, 19.123], [8.146, 1.42, 19.942], [6.296, 5.18, 22.129], [6.626, 3.432, 23.945], [1.374, 6.926, 23.945], [0.65, 7.15, 16.666], [9.066, 3.43, 23.885], [9.402, 8.762, 19.645], [3.768, 5.174, 21.943], [4.332, 1.556, 19.682], [1.05, 1.68, 22.135], [6.628, 6.93, 23.943], [5.138, 10.343, 20.378], [7.699, 7.475, 19.838], [9.333, 5.511, 18.407], [6.872, 5.288, 15.827], [10.217, 6.928, 20.298], [4.793, 1.778, 14.962], [4.03, 3.884, 12.838], [1.216, 4.616, 17.997], [4.65, 0.278, 15.988], [7.723, 9.99, 20.008], [1.721, 7.55, 12.868], [4.791, 8.999, 16.409], [9.744, 3.085, 11.784], [6.407, 1.692, 18.755], [7.727, 9.203, 16.458], [5.376, 1.531, 13.333], [6.959, 2.019, 17.044], [0.11, 8.611, 15.761], [5.019, 6.845, 17.08], [4.114, 8.97, 18.355], [9.418, 1.285, 18.453], [3.139, 7.901, 11.974], [5.682, 2.798, 16.154], [2.544, 4.251, 13.896], [0.717, 2.248, 17.199], [5.311, 5.193, 16.507], [8.525, 2.975, 16.832]]}, "structure_after_r2SCAN": {"cell_angstrom": [10.5, 10.5, 29.0], "elements": "O O Si O Si O Si O O O O Si O Si O O Si O O O O O O Si O O O O Si O O O Si Si Si O O Si O O Si O Si O O Si Si O O Si O Si Si O Si Si O O O O O O O O O O O Si O O Si Si O O Hf Hf O O O Hf Hf O O O O Hf Hf O Hf O Hf Hf O O O O O O O Hf Hf O O O O O O O O O Hf Hf O O O Hf Hf O O Hf O Hf O O O O Hf O Hf Hf O Hf Hf O O O O O Hf O Hf O O O O O O O Al O O O O Al W O O Al O Al W O O O O O W O W O", "tags": "00001100111011010101000000110000100001011011001110101111010001100100101011122122111212212221211121221111211112211212122221222111222112221212122111111111111111111111111111", "positions_angstrom": [[2.664, 7.051, 7.266], [5.564, 3.476, 7.738], [6.219, 0.589, 6.768], [2.446, 10.055, 8.678], [5.002, 4.318, 11.555], [6.659, 9.687, 9.507], [6.163, 3.412, 6.237], [1.375, 8.033, 5.233], [8.379, 9.051, 11.301], [7.152, 7.04, 10.004], [0.318, 7.429, 11.819], [8.824, 4.387, 7.055], [4.936, 5.907, 11.586], [6.436, 2.026, 12.134], [7.292, 1.156, 7.88], [1.563, 3.455, 12.411], [5.41, 6.345, 5.744], [4.126, 7.214, 9.551], [6.736, 7.254, 5.434], [0.223, 9.659, 10.002], [0.376, 8.959, 7.485], [8.032, 5.595, 7.735], [9.531, 3.603, 8.295], [0.558, 3.048, 8.318], [3.46, 4.846, 8.316], [6.916, 9.828, 6.033], [6.42, 3.655, 11.948], [6.319, 1.474, 10.589], [0.179, 8.973, 5.887], [4.008, 6.889, 5.05], [3.392, 2.081, 8.338], [5.607, 4.732, 5.42], [0.601, 3.698, 11.109], [7.649, 8.38, 6.225], [3.836, 6.4, 8.193], [9.908, 4.815, 5.915], [5.872, 1.86, 5.771], [9.494, 10.17, 10.862], [5.21, 6.528, 7.342], [1.503, 7.574, 9.478], [9.436, 1.853, 12.653], [7.77, 8.082, 7.836], [4.43, 7.39, 11.145], [9.604, 6.814, 9.401], [9.162, 8.438, 5.588], [3.307, 0.58, 7.715], [8.146, 6.829, 8.752], [10.106, 0.467, 12.135], [0.723, 5.21, 10.616], [0.934, 4.253, 5.809], [2.187, 5.942, 13.335], [4.21, 3.451, 8.601], [7.214, 0.707, 9.461], [1.323, 4.231, 15.158], [1.188, 9.055, 8.872], [6.975, 8.549, 10.615], [0.987, 2.714, 5.188], [4.49, 3.594, 10.204], [1.383, 4.032, 7.339], [1.86, 5.415, 5.176], [4.829, 0.07, 7.464], [1.077, 2.839, 9.826], [8.745, 0.789, 9.96], [2.594, 0.757, 6.26], [7.766, 3.491, 6.256], [7.861, 1.615, 12.765], [0.278, 0.039, 5.38], [2.464, 6.873, 5.646], [5.658, 8.4, 11.518], [0.528, 1.597, 7.569], [0.387, 6.783, 10.364], [1.073, 1.298, 6.039], [6.494, 9.127, 17.442], [8.953, 8.773, 14.858], [7.788, 5.438, 19.523], [2.57, 8.625, 23.221], [1.099, 8.628, 21.828], [3.478, 8.287, 15.236], [9.07, 8.636, 21.62], [2.572, 1.623, 23.221], [4.255, 5.267, 19.422], [5.151, 6.996, 20.025], [2.622, 6.547, 19.282], [1.424, 10.376, 23.642], [7.787, 0.566, 16.054], [2.571, 5.121, 23.219], [10.487, 3.374, 22.106], [0.494, 10.295, 16.18], [7.824, 5.127, 23.205], [3.869, 6.874, 23.591], [5.234, 6.876, 22.115], [2.442, 3.406, 16.651], [3.867, 10.374, 23.596], [2.903, 1.957, 18.104], [9.118, 8.771, 17.342], [3.844, 4.439, 17.69], [9.07, 1.626, 21.623], [3.106, 2.53, 14.892], [1.102, 5.124, 21.822], [5.231, 10.375, 22.118], [0.797, 6.478, 18.318], [1.07, 8.518, 14.129], [2.577, 0.19, 19.782], [10.372, 10.415, 20.068], [3.816, 8.629, 21.635], [4.817, 3.368, 20.063], [8.292, 3.459, 19.546], [6.257, 8.706, 15.105], [10.012, 2.044, 14.152], [6.346, 8.627, 21.822], [5.235, 3.375, 22.115], [9.83, 3.579, 18.091], [0.424, 2.881, 19.777], [6.348, 1.624, 21.829], [6.179, 5.104, 18.382], [10.489, 6.876, 22.104], [2.836, 8.696, 19.554], [9.121, 6.879, 23.573], [6.678, 10.374, 23.64], [7.823, 8.627, 23.207], [9.074, 5.128, 21.62], [9.659, 1.393, 15.91], [1.424, 3.376, 23.642], [9.119, 10.378, 23.584], [3.82, 1.622, 21.635], [1.101, 8.609, 18.614], [6.154, 8.707, 19.269], [3.937, 4.948, 15.212], [7.825, 1.624, 23.211], [10.486, 10.378, 22.108], [3.868, 3.371, 23.591], [1.012, 1.208, 18.916], [8.053, 1.41, 19.696], [6.348, 5.127, 21.821], [6.679, 3.379, 23.636], [1.426, 6.873, 23.636], [0.572, 7.095, 16.404], [9.118, 3.377, 23.576], [9.419, 8.741, 19.342], [3.82, 5.122, 21.635], [4.334, 1.526, 19.399], [1.102, 1.627, 21.826], [6.68, 6.878, 23.635], [5.158, 10.308, 20.079], [7.737, 7.43, 19.512], [9.265, 5.514, 18.224], [6.79, 5.284, 15.476], [10.307, 6.967, 20.026], [4.71, 1.767, 14.801], [4.061, 3.887, 12.814], [1.158, 4.6, 17.83], [4.581, 0.255, 15.812], [7.742, 9.955, 19.732], [1.751, 7.585, 12.769], [4.782, 8.956, 16.119], [9.702, 3.137, 11.686], [6.37, 1.645, 18.484], [7.706, 9.231, 16.146], [5.36, 1.511, 13.216], [6.939, 2.016, 16.788], [0.074, 8.634, 15.588], [5.035, 6.896, 16.809], [4.105, 8.93, 18.088], [9.39, 1.302, 18.281], [3.17, 7.972, 11.921], [5.62, 2.797, 15.984], [2.512, 4.261, 13.759], [0.674, 2.279, 17.026], [5.339, 5.202, 16.359], [8.489, 2.975, 16.637]]}, "run_times": ["melt and quench of 2 cells with the learned potential PET-MAD, 64 runs (170 atoms): 2,884 to 5,459 s each on 4 vCPUs (AMD EPYC).", "r²SCAN relaxation, 127 runs (170 atoms): 126 to 1,342 s each on 16 vCPUs (AMD EPYC, Intel Xeon).", "HSE06 single point, 4 runs (170 atoms): 478 to 1,537 s each on 16 vCPUs (AMD EPYC, Intel Xeon)."]}